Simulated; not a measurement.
{"formula": "Y8PtS3", "space_group": "P6_3mc", "property": "electric field gradients and quadrupole couplings", "method": {"name": "r²SCAN+rVV10", "program": "dft", "known_error": "In our tests on 74 crystals, none a known magnet or with a U, 83 quadrupole couplings lay typically 10% from the measured ones, but small ones can be far off, and in four salts with nearly degenerate d orbitals Fe's Mössbauer splittings were mostly 1.6 to 3 times too large."}, "notes": ["The gradients are for atoms at rest. Vzz is the tensor's principal value of largest size. A coupling is the size of eQVzz/h, for the isotope's tabulated quadrupole moment Q (Stone, IAEA, INDC(NDS)-0833, 2021). A site's number counts its element's sites in the structure's order.", "Spin–orbit coupling is left out, which can move the gradients at and beside Pt. In our tests it moved some heavy elements' by next to nothing, and Bi's in Bi₂Se₃ by over half.", "The gradients are those of the magnetic state, whose order, uneven filling of the orbitals or slight distortion can give a site a gradient or an asymmetry that the structure's symmetry forbids. Where it makes a site's atoms differ, the largest is given. An NQR line leaves out the hyperfine field of that order, which would split it."], "caution": "Some of these results are doubtful; see the notes after them.", "structure": {"cell": {"a": 7.672, "c": 12.702}, "sites": [["Y", "2a", 0, 0, 0], ["Y", "2b", "1/3", "2/3", 0.239], ["Y", "6c", 0.1589, 0.8411, 0.7453], ["Y", "6c", 0.4976, 0.5024, 0.0022], ["Pt", "2b", "1/3", "2/3", 0.6307], ["S", "6c", 0.1697, 0.8303, 0.3734]], "relaxed_in": "r²SCAN+rVV10", "starting_structure": "a calculated one from the Alexandria database"}, "values": {"sites": {"Y1": {"Vzz_1e21_V_per_m2": -3.84, "asymmetry": 0.0}, "Y2": {"Vzz_1e21_V_per_m2": -2.89, "asymmetry": 0.0}, "Y3": {"Vzz_1e21_V_per_m2": -7.33, "asymmetry": 0.45}, "Y4": {"Vzz_1e21_V_per_m2": -2.99, "asymmetry": 0.77}, "Pt": {"Vzz_1e21_V_per_m2": null}, "S": {"Vzz_1e21_V_per_m2": -1.71, "asymmetry": 0.98, "isotope": "33S", "quadrupole_coupling_size_MHz": 2.87, "highest_NQR_line_MHz": 1.65}}}, "ground_state": {"method": "r²SCAN+rVV10", "program": "dft", "energy_above_hull_meV_per_atom": 99, "magnetic_order": "ferrimagnetic", "kind_of_order_is_decided_in_this_method": false}, "notes_on_the_results": {"notes": ["In 10²¹ V/m², Vzz comes out as +11.5 (asymmetry 0.00) at Pt. That isn't given as a value, since it's what is left of large parts that cancel, on which our codes have disagreed.", "At Y1, Y2, Y3 and Y4, a coarser mesh of k-points may change the gradient by up to a quarter, or by 0.04 × 10²¹ V/m² where it is small.", "Where the asymmetry is near 1, Vzz's sign and axis say little.", "The remaining notes are on the crystal's structure and ground state.", "The magnetic order is undecided, since the lowest states are too close to rank with confidence. DFT often gives a metal weak moments that the real one lacks, so this one's may not be real."]}, "run_times": {"this_property": ["r²SCAN+rVV10 single point with electric field gradients, 2 runs (24 atoms, spin-polarised): 4.4 min (405 k-points) and 20 min (196 k-points) on 16 vCPUs (Intel Xeon).", "r²SCAN+rVV10 single point (24 atoms, 196 k-points, spin-polarised): 36 min on 16 vCPUs (Intel Xeon).", "Together these used 16 vCPU-hours."]}}